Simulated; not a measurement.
{"formula": "BaEu2Mn2O7", "space_group": "Cmcm", "property": "a calculation that gave no result", "of": {"calculation": "small strains"}, "method": {"name": "small strains, for the crystal as relaxed in r²SCAN+U (U = 1.7 eV on Mn)", "program": "The DFT code for the ground state"}, "notes": ["The remaining notes are on the crystal's structure and ground state.", "r²SCAN can make the volume of a compound of divalent Eu 5% too small. It also binds trivalent Eu too weakly, by about 0.6 eV for each Eu atom beyond its usual error, in our test against measurement.", "r²SCAN+U can choose the wrong magnetic order, or give one to a crystal that really has none."], "caution": "The crystal's structure or ground state is in some doubt; see the notes after the results.", "structure": {"cell": {"a": 19.944, "b": 5.538, "c": 5.517}, "sites": [["Ba", "4c", 0, 0.2473, 0.25], ["Eu", "8g", 0.1835, 0.2361, 0.25], ["Mn", "8g", 0.1007, 0.7488, 0.25], ["O", "4c", 0, 0.7351, 0.25], ["O", "8e", 0.1021, 0, 0], ["O", "8e", 0.3891, 0, 0], ["O", "8g", 0.2027, 0.7857, 0.25]], "relaxed_in": "r²SCAN+U (U = 1.7 eV on Mn)", "starting_structure": "a calculated one from the Materials Project"}, "ground_state": {"method": "r²SCAN+U", "program": "dft", "energy_above_hull_meV_per_atom": 0, "magnetic_order": "ferromagnetic", "kind_of_order_is_decided_in_this_method": false}, "notes_on_the_results": {"notes": ["A strained cell's electrons did not reach self-consistency.", "The remaining notes are on the crystal's structure and ground state.", "Its Eu has a moment of about 6 μB, which marks it as trivalent, or nearly so. The real trivalent ion has no moment in its ground state, since its orbital moment, which is left out here, cancels its spin. r²SCAN+U also puts its one empty majority-spin 4f level at or just above the Fermi level, which closes any real gap or makes it far too narrow.", "The magnetic order is undecided, since the lowest states are too close to rank with confidence.", "r²SCAN puts europium's filled 4f states too high, which often closes a gap, and then makes its magnetic order unreliable. In that functional the crystal's electrons nearly fill whole bands, so the real one may well be a semiconductor."]}, "run_times": {"this_calculation": ["r²SCAN+U relaxation in a fixed cell for the elastic constants, 4 runs (24 atoms, 10×10×10 k-mesh, spin-polarised): from 3.1 min to 7.1 min (both of those: 6 steps) on 16 vCPUs (AMD EPYC), summing to 22 min.", "r²SCAN+U relaxation in a fixed cell for the elastic constants, with its SCF unconverged, 5 runs (24 atoms, 10×10×10 k-mesh, spin-polarised): 15 to 31 min each on 32 vCPUs (AMD EPYC), summing to 1.8 h.", "r²SCAN+U relaxation in a fixed cell for the elastic constants (24 atoms, 10×10×10 k-mesh, spin-polarised, 10 steps): 70 min on 32 vCPUs (Intel Xeon).", "Together these used 102 vCPU-hours."]}}